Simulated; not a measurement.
{"formula": "TaRhPd", "space_group": "I4mm", "property": "orbital make-up of the electronic states", "method": {"name": "r²SCAN, with Löwdin's projections of the states", "program": "our DFT code", "known_error": "In our tests on 61 crystals, our DFT code and VASP agreed within 0.05 eV on a centre and 1 point on a share nine times in ten, but another choice of orbitals often changes a share by 10 to 60% of itself, and typically moves a centre by 0.1 eV, or by 0.3 for an early metal's d and 0.7 for a metal's p."}, "notes": ["Our DFT code projects the states on free atoms' orbitals, made orthogonal by Löwdin's method, and our own script averages over energy, so counts and shares are approximate.", "A shell's centre is the mean energy of the middle 80% of its filled states, over all its element's atoms, and its marks are the means around their 10% and 90% points. Its count includes its share of the bonds, so a formally empty shell has one too.", "Energies are from the Fermi level, and states are counted down to −12 eV, or −17 for Ta 5d. A shell may have gaps between its marks, so its centre is a mean and needn't be a level. Weight in a distant band can pull a mark far out, and the centre too.", "Densities of states are of both spins, and are converged to about 5%, except beside narrow peaks and in dips. Those at the Fermi level are averaged over about 0.1 eV, so beside a steep edge they take in its tail.", "The rest of the states lies in shells that aren't named, such as most elements' outer s, or in no orbital, as between the atoms. Most metals' empty p shells aren't projected on, so their neighbours' counts and shares take in part of that weight.", "These states are calculated without spin–orbit coupling, which would split Ta 5d."], "values": {"filled_shells": {"Ta 5d": {"electrons_per_atom": 3.7, "centre_eV": -3.06, "lower_mark_eV": -5.2, "upper_mark_eV": -0.6}, "Rh 4d": {"electrons_per_atom": 8.3, "centre_eV": -2.77, "lower_mark_eV": -4.9, "upper_mark_eV": -0.9}, "Pd 4d": {"electrons_per_atom": 9.2, "centre_eV": -3.44, "lower_mark_eV": -5.1, "upper_mark_eV": -1.3}}, "states_at_the_fermi_level_per_eV_per_atom": 0.53, "mean_states_per_eV_per_atom_in_ranges_from_the_fermi_level": {"−1.5 to 0 eV": 1.07, "−0.3 to 0 eV": 0.45, "0 to 0.3 eV": 0.42, "0 to 1.5 eV": 0.5}, "shares_at_the_fermi_level_percent": {"Ta 5d": 35, "Rh 4d": 31, "Pd 4d": 8, "the rest": 25}, "states_at_the_fermi_level_per_eV_per_atom_of_its_element": {"Ta 5d": 0.57, "Rh 4d": 0.5, "Pd 4d": 0.13}}, "structure": {"cell": {"a": 3.281, "c": 8.674}, "sites": [["Ta", "2a", 0, 0, 0], ["Rh", "2a", 0, 0, 0.352], ["Pd", "2a", 0, 0, 0.6683]], "relaxed_in": "r²SCAN", "starting_structure": "a calculated one from the Alexandria database"}, "ground_state": {"method": "r²SCAN", "program": "our DFT code", "energy_above_hull_meV_per_atom": 57, "magnetic_order": "none"}, "notes_on_the_results": {"notes": ["Within 1.5 eV of the Fermi level the density of states, per eV and atom and averaged over about 0.1 eV, is highest (1.82) at −0.65 eV. It stays above half of that from −2.23 to −0.53 eV, which reaches beyond those 1.5 eV. Within 1.5 eV of the Fermi level it is lowest (0.35) at +1.30 eV."]}, "run_times": {"this_property": ["Our DFT code, r²SCAN single point with density of states (3 atoms, 12×12×12 k-mesh, 21×21×21 k-mesh for the density of states): 70 s on 4 vCPUs (Intel Xeon)."]}}